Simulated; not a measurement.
{"property": "migration barrier of a dopant or an impurity", "host": "Al", "host_structure": "fcc", "guest": "Si", "defect": "Si on a site of Al, paired with a vacancy of Al", "definition": "The highest point of the lowest path that was found on which the guest can travel without end in at least one direction, counted from the defect's lowest form (a form is a relaxed local minimum). As for diffusion in equilibrium, the path needn't pass through that form, though a guest that starts there has to get out of it first. Only paths on which the vacancy stays within 4.0 Å of the guest's site count, so the path has any way that the vacancy needs round the guest as well as their exchange. It leaves out the energy to form the vacancy.", "method": "Plane-wave PAW DFT in our DFT code, on the host's r²SCAN lattice, with the supercell fixed and all atoms free. Forms were relaxed from many starts and joined by climbing-image elastic bands, in r²SCAN at 420 eV, in 108 sites with 3×3×3 k-points. In all it took 7 relaxations and 9 bands in r²SCAN. r²SCAN's barrier is from single points on the deciding structures, at 520 eV with 6×6×6 k-points. It has no spin polarisation. There is no zero-point, thermal, spin–orbit or added dispersion term.", "known_errors": "r²SCAN missed 10 measured activation energies of solutes in Cu and Al by 0.23 eV on average (at worst 0.56 too low). No other host was checked. The search can miss a lower form or path. A second one, with other random starts and twice the effort, moved 3 of 97 barriers by over 0.1 eV. VASP, on the same structures, came within 0.02 eV of 18 r²SCAN barriers of closed-shell defects in hosts with a gap, on average, and 0.11 at worst.", "migration_barrier_eV": {"r2SCAN": 0.7}, "r2SCAN_barrier_is_for_travel": "in all three dimensions", "highest_hop_in_which_the_guest_moves": {"top_over_the_lowest_form_eV": {"r2SCAN": 0.63}, "top_over_its_own_lower_end_in_r2SCAN_as_relaxed_eV": 0.66}, "diffusion_by_thermal_vacancies": {"about": "The activation energy is the formation energy, less the binding (positive if they attract), plus the migration barrier, all in r²SCAN.", "r2SCAN_vacancy_formation_eV": 0.79, "r2SCAN_binding_of_the_lowest_pair_eV": 0.07, "r2SCAN_activation_energy_eV": 1.42}, "directions": {"about": "These are r²SCAN's as relaxed, and those by extent count from form A. Directions and planes are in the conventional cell, and stand for their equivalents, which together may span more dimensions than one path does. All but the lowest had a lighter search, and so are upper bounds.", "r2SCAN_barriers_by_extent_of_travel_eV": {"in all three dimensions": 0.71}}, "path": {"about": "Structures and energies here are r²SCAN's as relaxed, before the final single points, and energies count from form A. A letter stands for all of a form's copies by symmetry, and a hop may be taken either way. Up to five of the lowest forms are listed, with those on the path. Other atoms than those named may lie well off their sites.", "forms": {"A": {"r2SCAN_energy_eV": 0.0, "is": "Si on a site of Al, with a site of Al empty 2.8 Å from its own. Nearest to the guest are 11 Al at 2.76 to 2.82 Å."}, "B": {"r2SCAN_energy_eV": 0.07, "is": "Si on a site of Al, with a site of Al empty 4.0 Å from its own. Nearest to the guest are 12 Al at 2.79 to 2.82 Å."}}, "hops": [{"hop": 1, "between": ["A", "A"], "largest_moves": "Al by 2.7 Å", "r2SCAN_energies_along_it_eV": [0.0, 0.14, 0.56, 0.71, 0.68, 0.37, 0.14, 0.0], "is_the_highest": true}, {"hop": 2, "between": ["A", "A"], "largest_moves": "Si by 2.8 Å", "r2SCAN_energies_along_it_eV": [0.0, 0.16, 0.52, 0.66, 0.63, 0.34, 0.11, 0.0]}], "a_sequence_of_hops_that_repeats": [1, 2], "at_the_highest_saddle": "Nearest to the guest are 11 Al at 2.52 to 2.99 Å."}, "r2SCAN_as_relaxed_by_sites_in_the_supercell_eV": {"108": 0.71}, "structures": {"about": "The cells are the host's r²SCAN ones. The atoms are those within 4.5 Å of the guest, in Å from it, as r²SCAN relaxed them. The saddle needn't lie beside the lowest form.", "space_group": "Fm-3m (225)", "conventional_cell_ang": [[3.992, 0.0, 0.0], [0.0, 3.992, 0.0], [0.0, 0.0, 3.992]], "supercell_ang": [[0.0, 0.0, 11.975], [11.975, 0.0, 0.0], [0.0, 11.975, 0.0]], "lowest_form": ["Si 0.00 0.00 0.00", "Al 0.01 1.97 1.93", "Al 1.97 0.01 1.93", "Al 1.97 0.01 -1.94", "Al 0.01 1.97 -1.94", "Al -2.00 1.97 0.00", "Al 1.97 -2.00 0.00", "Al -1.99 -1.99 0.00", "Al -2.00 -0.01 -1.98", "Al -0.01 -2.00 1.98", "Al -2.00 -0.01 1.98", "Al -0.01 -2.00 -1.98", "Al 0.01 3.96 0.00", "Al 3.96 0.00 0.00", "Al -0.01 -0.01 3.98", "Al -0.01 -0.01 -3.98", "Al -4.00 -0.01 0.00", "Al -0.01 -4.00 0.00"], "highest_saddle": ["Si 0.00 0.00 0.00", "Al 1.01 2.07 1.01", "Al -1.95 -1.86 0.06", "Al 0.06 -1.86 -1.95", "Al -1.92 0.17 -1.92", "Al 0.06 -1.86 2.05", "Al 2.05 -1.86 0.06", "Al -1.88 0.17 2.04", "Al 2.04 0.17 -1.88", "Al 0.10 2.15 -1.86", "Al -1.86 2.15 0.10", "Al 2.11 0.01 2.11", "Al 0.06 -3.84 0.06", "Al 0.06 0.17 -3.92", "Al -3.92 0.17 0.06", "Al 0.06 0.16 4.02", "Al 4.02 0.16 0.06", "Al 0.03 4.26 0.03"]}, "warnings_in_any_run_including_those_set_aside": {"cutoff_below_recommended": "The cutoff of 420 eV is below the recommended 500 eV."}, "run_times": ["a stretch of the search, which is many r²SCAN relaxations and elastic bands, in our DFT code (107 atoms): 4,314 s on 16 vCPUs (AMD EPYC).", "r²SCAN single point, at the higher cutoff and on the finer mesh, in our DFT code, 5 runs (107 atoms): 264 to 351 s each on 16 vCPUs (AMD EPYC).", "r²SCAN relaxation and single point of a cell without the pair, in our DFT code, 3 runs (107 to 108 atoms): 388 to 530 s each on 16 vCPUs (AMD EPYC)."]}